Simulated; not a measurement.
{"formula": "YBiRuO6", "space_group": "P-31c", "property": "relaxed structure and formation energy", "method": {"name": "r²SCAN", "program": "dft", "known_error": "On oxides and halides in our tests, it missed measured formation enthalpies by 0.07 eV per atom and volumes by 1% on average. Its competing phases and elements may have used any of our builds. Put on one zero, their energies agreed within 0.13 meV per atom in nine of ten, but about one magnetic run in fifty ended in another state."}, "notes": ["A learned potential took the relaxation's first steps, and DFT finished it. No distortion of lower symmetry was looked for, except any that an order of spins or orbitals brings, so the crystal may be unstable against one.", "The values with spin–orbit coupling rest on a further run, with no atom moved and the spins started along c. All the others leave it out. In our tests on four compounds of Pb, formation energies lay 0.12 eV per atom below measured enthalpies on average without the coupling, and 0.03 below with it.", "The hull is built from a list of measured and predicted phases of these elements, in the same method. Most of those were relaxed by a learned potential and then loosely by DFT, which in a few left the potential's cell as it was.", "In our tests the cohesive energies of 22 transition metals missed by 0.4 eV per atom on average, and a compound carries its elements' errors in proportion.", "Without spin–orbit coupling, which lowers free atoms of Tl, Pb, Bi and Po, the cohesive energy is too high.", "The states at the Fermi level are averaged over about 0.1 eV.", "Our list of phases has no other structure of this formula, so none was compared.", "Without a U, r²SCAN can turn an insulating oxide or halide with moments into a metal.", "The magnetic orders were compared without spin–orbit coupling, which is strong on Ru, and can change which is lowest.", "r²SCAN can give a metal moments that are too large, or that the real one lacks, and can choose the wrong order."], "values": {"formation_energy_eV_per_atom": -1.79, "energy_above_hull_meV_per_atom": 112, "cohesive_energy_eV_per_atom": 5.1, "band_gap_eV": 0.0, "states_at_fermi_level_per_eV_per_atom": 0.23, "unenhanced_sommerfeld_coefficient_mJ_per_K2_per_mol_of_atoms": 0.54, "density_g_per_cm3": 6.82, "volume_Å3_per_atom": 13.39, "magnetic_order": "ferromagnetic", "kind_of_order_is_decided_in_this_method": true, "net_moment_μB_per_formula_unit": 2.1, "formation_energy_with_spin_orbit_eV_per_atom": -1.734, "band_gap_with_spin_orbit_eV": 0.0, "states_at_fermi_level_with_spin_orbit_per_eV_per_atom": 0.23, "dimensions_of_bonding": 3, "is_polar": false, "nearest_neighbours_Å": {"Ru–O": 1.94, "Y–O": 2.23, "Bi–O": 2.3}, "neighbours": {"Y": "6 O at 2.23 Å [YO₆ octahedron, angles 75 to 98°]", "Bi": "6 O at 2.30 Å [BiO₆ octahedron, angles 86 to 94°]", "Ru": "6 O at 1.94 Å [RuO₆ octahedron]", "O": "1 Ru at 1.94 Å, 1 Y at 2.23 Å and 1 Bi at 2.30 Å"}, "shortest_distances_of_other_pairs_Å": {"Y–Ru": 3.17, "Y–Bi": 3.92, "Bi–Ru": 3.92}, "lowest_mixture_of_other_formulas": [{"formula": "YRuO4", "space_group": "P2_1/c", "share_of_atoms": 0.444, "formation_energy_eV_per_atom": -2.301, "structure_is_from": "Alexandria"}, {"formula": "Bi2RuO6", "space_group": "C2/m", "share_of_atoms": 0.333, "formation_energy_eV_per_atom": -1.168, "structure_is_by_analogy": true}, {"formula": "YBiO4", "space_group": "P2/c", "share_of_atoms": 0.222, "formation_energy_eV_per_atom": -2.207, "structure_is_by_analogy": true}], "energy_above_that_mixture_meV_per_atom": 112}, "structure": {"cell": {"a": 5.486, "c": 9.245}, "sites": [["Y", "2c", "1/3", "2/3", 0.25], ["Bi", "2b", 0, 0, 0], ["Ru", "2d", "2/3", "1/3", 0.25], ["O", "12i", 0.0405, 0.3738, 0.6322]], "relaxed_in": "r²SCAN", "before_relaxation": {"source": "a calculated one from the Alexandria database", "space_group": "P-31c", "cell": {"a": 5.55, "c": 9.49}, "sites": [["Y", "2c", "1/3", "2/3", 0.25], ["Bi", "2b", 0, 0, 0], ["Ru", "2d", "2/3", "1/3", 0.25], ["O", "12i", 0.0405, 0.3761, 0.6339]]}}, "notes_on_the_results": {"notes": ["Through its 6 O, Y shares edges with 3 Ru, and corners with 6 Bi. Through its 6 O, Bi shares corners with 6 Y and 6 Ru. Through its 6 O, Ru shares edges with 3 Y, and corners with 6 Bi.", "The formation energy is relative to hcp Y (ferromagnetic in r²SCAN, unlike the real metal; the moments lower that metal by about 40 meV per Y atom), rhombohedral Bi, hcp Ru and O₂ molecules.", "Its electrons could fill whole bands, but these overlap the next by at least 1.00 eV."]}, "run_times": {"relaxation_and_ground_state": ["The learned potential PET-MAD, first guess at the structure, which DFT may not use (18 atoms): 15 s on 4 vCPUs (Intel Xeon).", "r²SCAN single point, 5 runs (18 atoms): from 11 s (144 k-points, light settings) to 27 s (144 k-points, spin-polarised, light settings) on 4 vCPUs (AMD EPYC), summing to 82 s.", "r²SCAN single point, 9 runs (spin-polarised): from 8 s (18 atoms, 486 k-points) to 78 s (36 atoms, 300 k-points) on 16 vCPUs (AMD EPYC), summing to 3.5 min.", "r²SCAN relaxation, 2 runs (spin-polarised): 18 s (18 atoms, 196 k-points, 6 steps) and 37 s (36 atoms, 90 k-points, 5 steps) on 16 vCPUs (AMD EPYC).", "r²SCAN single point with band energies (18 atoms, 600 k-points, bands at 123 k-points, spin-polarised): 19 s on 16 vCPUs (AMD EPYC).", "r²SCAN single point with density of states (18 atoms, 81 k-points, 648-point k-mesh for the density of states, spin-polarised): 15 s on 16 vCPUs (AMD EPYC).", "r²SCAN+SOC single point with density of states (18 atoms, 81 k-points, 648-point k-mesh for the density of states): 41 s on 16 vCPUs (AMD EPYC).", "Together these used 97 vCPU-minutes."]}}